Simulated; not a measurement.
{"kind": "the pinning of a ferroelectric domain wall by a point defect", "material": "LiNbO₃", "phase": "the lithium niobate structure (R3c, on hexagonal axes), whose non-polar parent is R-3c", "condition": "on its own relaxed lattice", "wall": "180° wall on (11-20), the Y wall", "defect": "a proton bound to O, with a charge of +1", "site": "at (0.25, 0.625, 0.875) of the non-polar parent's rhombohedral cell", "method": "Plane-wave PAW DFT at 0 K, with no applied field and no zero-point energy, in our DFT code, whose builds are named with the runs below. The main method is r²SCAN+rVV10, on whose forces the structures were relaxed. The periodic cell has 220 sites and two walls, and is 28 Å long. Its vectors are held at the clean cell's, midway through a step. The defect repeats every 8.9 Å along the wall, one to 82 Å², and every energy is for that area. A uniform background balances its charge, with no correction. Its images make a charged sheet, whose field can attract a wall that is more polarisable than a domain. One wall was put at 4 places, 2.6 Å apart. At each, the defect began on its own site, wherever the switching had carried that, and its diffusion wasn't searched. Deep in a domain the defect lies 8.0 Å or more from either wall. Each time DFT relaxed it, the learned potential PET-MAD then relaxed 11 shaken copies, and DFT tried the lowest other forms that it found, and those from the wall's other places, if any. A wall's stated distance leaves out any slide or lean of under a fifth of a step. At its lowest place, the host's moves and any empty site count from a clean cell whose wall lies only about there, which can shift them by 0.1 Å or more. A climbing elastic band joins each place to the next. It began on the clean wall's path, and on another too where PET-MAD found a lower one from other orders of the moving rows. The values in r²SCAN, PBEsol, LDA and HSE06 are single points on the main method's structures, stretched to each one's own lattice, which tend to agree better than separate relaxations would. A step has separate humps for Li's and Nb's crossings, and the LDA's higher one can differ from the main method's, so no barrier is given in the LDA, and its energies at the bands' tops may lie under its own tops. Our DFT code's energies are on a shifted 2×2×1 k-mesh, at a cutoff of 540 eV (510 in HSE06). Its search for lower electronic states was on for each of those points, which were closed shells, without spin.", "numerical_checks": "For 55 cases in AlN, GaN and ZnO, a cell of 1.5 or 2 times the area, with longer columns, changed 54 bindings by 0.012 eV on average (7% of their mean size, and 0.15 eV at most, though some under 0.04 eV rose by half or more), and one by 0.22 eV, or 46% (GaN's N vacancy with a charge of +3, which took another form in the wider cell). But the barrier through the defect, less the clean wall's, fell in 46 of the 47 that have one, on average by about 100% of its mean size, and in nine enough to change its sign. For three defects in PbTiO₃, at 2.25 times the area, those two changes were 27% and 87%. For six at HfO₂'s Pbca wall, at twice the area, they were 7% and 104%, and for a charged vacancy the second changed sign. At another of HfO₂'s (010) walls three bindings fell by 8 to 38%, most for a charged vacancy that had held the wall partway through a step. So barriers, and such bindings, hold only for the cell that is named. Other walls of fluorites, and the niobates, hadn't been compared so. In 16 cases VASP's bindings on the same structures differed by 4% on average. Three times as many shaken copies changed none of 15 defects in AlN, HfO₂ and PbTiO₃ by over 1 meV, but shakes can miss a lower form altogether. Only fluorites can have had such starts, and the method says if they did. ", "series": ["The 180° wall on (11-20), the Y wall, in LiNbO₃, on its own relaxed lattice, with a defect at (0.25, 0.625, 0.875) of the non-polar parent's rhombohedral cell, in a supercell of 220 sites, changing the defect"], "lab_check": "No measured barrier or binding energy was found, nor any directly measured wall energy, so those are unchecked. The main method met all three marks on walls' structure, which were set beforehand. Across LiNbO₃'s Y wall Nb's shift changes by 55.5 pm, against an imaged 55 (1% more), and goes from −90% to +90% in 4.8 Å, against 2.6 to 5.2 (arXiv:1807.06525). The Y wall is 11% lower than the X wall, and is the one that real domains favour (as quoted in arXiv:1611.02059).", "doubts": ["Some of these results are doubtful; see the notes after them."], "frame": "The wall lies in the xy plane, with the domain A above it and B below, and a step moves it upwards, so that B grows. From the non-polar parent, A's cations are shifted against its anions towards +x, and B's towards −x, and at a 90° wall both towards +z as well. A row is a line of atoms along x.", "meanings": "The binding energy is how far the lowest of the wall's places lies below the defect deep in the domain that it prefers. It's about zero or negative for a defect that repels the wall. The highest climb is the largest rise from any place to a later one as the wall passes, where steps beyond those calculated are taken to have the clean barrier.", "binding_energy_eV": {"r²SCAN+rVV10": 0.06, "r²SCAN": 0.052, "PBEsol": 0.067, "LDA": 0.08, "HSE06": 0.056}, "energy_deep_in_B_less_that_deep_in_A_eV": {"r²SCAN+rVV10": 0.017, "r²SCAN": 0.016, "PBEsol": 0.013, "LDA": 0.011, "HSE06": 0.014}, "clean_wall's_barrier_eV": {"r²SCAN+rVV10": 0.212, "r²SCAN": 0.214, "PBEsol": 0.172}, "barrier_of_the_step_through_the_defect_upwards_and_downwards_eV": {"r²SCAN+rVV10": [0.144, 0.097], "r²SCAN": [0.149, 0.104], "PBEsol": [0.118, 0.075], "HSE06": [0.163, 0.114]}, "highest_climb_to_pass_the_defect_upwards_and_downwards_eV": {"r²SCAN+rVV10": [0.625, 0.658], "r²SCAN": [0.6, 0.633], "PBEsol": [0.637, 0.664], "HSE06": [0.598, 0.632]}, "as_the_wall_passes": {"states": ["defect deep in A", "wall 2.3 Å below the proton's anion, in a changed form", "top of band 1", "wall 0.3 Å above the proton's anion", "top of band 2", "wall 2.9 Å above the proton's anion, in a changed form", "top of band 3", "wall 5.4 Å above the proton's anion", "defect deep in B"], "energies_eV": {"r²SCAN+rVV10": [0.0, -0.026, 0.599, -0.06, 0.084, -0.013, 0.224, 0.039, 0.017], "r²SCAN": [0.0, -0.019, 0.581, -0.052, 0.097, -0.007, 0.209, 0.039, 0.016], "PBEsol": [0.0, -0.04, 0.597, -0.067, 0.051, -0.024, 0.166, 0.031, 0.013], "LDA": [0.0, -0.064, 0.627, -0.08, 0.002, -0.04, 0.164, 0.026, 0.011], "HSE06": [0.0, -0.022, 0.575, -0.056, 0.106, -0.008, 0.182, 0.037, 0.014]}}, "in_r²SCAN+rVV10": {"clean_wall_energy_mJ_per_m2": 174, "single_domain": {"lattice_Å": {"a": 5.117, "c": 13.838}, "change_of_polarisation_as_the_wall_passes_by_Berry_phases_µC_per_cm2": 165.4}, "deep_in_A": {"a proton bound to O": {"distances_to_the_nearest_counter_ions_Å": [0.98, 1.81], "Bader_charge": 0.59}, "furthest_move_of_a_host_atom": "Nb, by 0.24 Å"}, "deep_in_B": {"a proton bound to O": {"distances_to_the_nearest_counter_ions_Å": [0.98, 1.79], "Bader_charge": 0.59}, "furthest_move_of_a_host_atom": "Nb, by 0.25 Å"}, "at_the_lowest_of_the_wall's_places": {"a proton bound to O": {"distances_to_the_nearest_counter_ions_Å": [0.99, 1.69], "Bader_charge": 0.62}, "furthest_move_of_a_host_atom": "O, by 0.20 Å"}}, "from_the_last_filled_level_to_the_first_empty_one_on_the_k-mesh_deep_in_A_deep_in_B_and_at_the_lowest_place_eV": {"r²SCAN+rVV10": [3.6, 3.62, 3.61], "HSE06": [4.59, 4.6, 4.6], "with_the_walls_and_no_defect": {"r²SCAN+rVV10": 3.61, "HSE06": 4.6}}, "structure_in_r²SCAN+rVV10": {"about": "The atoms within 3.9 Å of the defect at the lowest of the wall's places, in Å from it.", "atoms": ["H 0.000 0.000 0.000", "O -0.766 -0.572 -0.270", "O 1.298 1.027 0.349", "Li -1.637 0.942 -1.262", "O -1.041 0.988 1.987", "O 1.499 -0.606 -1.926", "Li 2.063 -0.542 1.347", "Nb 0.194 -2.170 -1.293", "Nb -2.093 -0.473 1.470", "O 1.411 -2.190 0.331", "O -0.957 2.598 -0.255", "Nb 0.333 2.472 1.297", "Nb 2.442 0.878 -1.283", "O -1.059 -1.852 2.302", "O -3.199 0.739 0.317", "O -0.825 0.878 -3.120", "O 1.269 -0.476 3.198", "O -0.814 -1.823 -2.865", "O 1.513 2.249 -2.234", "O -0.868 -3.502 -0.556", "O 3.666 -0.346 -0.236", "Li -0.404 -3.459 1.372", "Li -2.623 2.410 1.318", "O -3.145 -0.353 -2.159", "O -3.268 -1.987 0.624"]}, "notes_on_the_results": {"doubts": ["In 2 of the 6 relaxed structures, which are marked below, a host atom lies over 1 Å from its place in the clean cell, so the defect has changed its form there. Any value that rests on them includes that change."]}, "run_times": ["r²SCAN+rVV10 relaxation of the unit cell in our DFT code, with starts or steps proposed by the learned potential PET-MAD, and its Berry phases (10 atoms): 77 s on 8 vCPUs (AMD EPYC).", "r²SCAN+rVV10 relaxations and elastic bands of a clean wall in our DFT code, with starts or steps proposed by the learned potential PET-MAD (110 atoms): 1,343 s on 8 vCPUs (AMD EPYC).", "r²SCAN+rVV10 single points in our DFT code, with a search for lower electronic states, 3 runs (110 to 221 atoms): 279 to 1,514 s each on 16 vCPUs (AMD EPYC, Intel Xeon).", "r²SCAN+rVV10 relaxations and elastic bands of the clean wall in the defect's cell, in our DFT code, with starts or steps proposed by the learned potential PET-MAD (220 atoms): 1,283 s on 32 vCPUs (AMD EPYC).", "r²SCAN+rVV10 relaxations of the defect with the wall at one place, in our DFT code, with starts or steps proposed by the learned potential PET-MAD, 6 runs (221 atoms): 486 to 1,117 s each on 16 vCPUs (AMD EPYC, Intel Xeon).", "r²SCAN+rVV10 relaxations in our DFT code, where the defect's forms at the wall's places differed, from each other's (221 atoms): 1,914 s on 16 vCPUs (AMD EPYC).", "r²SCAN+rVV10 elastic bands of one step of the wall, in our DFT code, with starts or steps proposed by the learned potential PET-MAD, 3 runs (221 atoms): 2,556 to 3,170 s each on 16 vCPUs (AMD EPYC).", "r²SCAN relaxation of the unit cell in our DFT code, with starts or steps proposed by the learned potential PET-MAD, and its Berry phases (10 atoms): 94 s on 8 vCPUs (AMD EPYC).", "r²SCAN single points in our DFT code, with a search for lower electronic states, 2 runs (220 to 221 atoms): 487 to 1,052 s each on 16 vCPUs (AMD EPYC).", "PBEsol relaxation of the unit cell in our DFT code, with starts or steps proposed by the learned potential PET-MAD, and its Berry phases (10 atoms): 50 s on 8 vCPUs (AMD EPYC).", "PBEsol single points in our DFT code, with a search for lower electronic states, 2 runs (220 to 221 atoms): 149 to 384 s each on 16 vCPUs (AMD EPYC).", "LDA relaxation of the unit cell in our DFT code, with starts or steps proposed by the learned potential PET-MAD, and its Berry phases (10 atoms): 43 s on 8 vCPUs (AMD EPYC).", "LDA single points in our DFT code, with a search for lower electronic states, 2 runs (220 to 221 atoms): 140 to 423 s each on 16 vCPUs (AMD EPYC).", "HSE06 relaxation of the unit cell in our DFT code, with starts or steps proposed by the learned potential PET-MAD (10 atoms): 138 s on 8 vCPUs (AMD EPYC).", "HSE06 single points in our DFT code, with a search for lower electronic states, 2 runs (220 to 221 atoms): 99 to 147 s each on one H200."]}